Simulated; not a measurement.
{"formula": "CaAl2Se4", "space_group": "Cccm", "property": "Seebeck coefficient against doping and temperature", "of": {"carriers": "holes"}, "method": {"name": "Boltzmann equation at a constant relaxation time, on HSE06's bands with spin–orbit coupling, as our own script fitted them to its levels and r²SCAN's", "program": "The DFT code and BoltzTraP2 26.3.1", "known_error": "In our only tests with gaps over 1 eV in r²SCAN, on three oxides and TiCoSb, whose gaps reach 2.2 eV, it fell short of all 14 measured coefficients, typically by a third."}, "notes": ["BoltzTraP2 interpolated the bands from 344 k-points that symmetry leaves distinct, and misses further points near the edges by about 1 meV.", "Each mass is that of one parabolic band with as many holes and the same conductivity or Seebeck coefficient.", "The values without an axis are for grains of all orientations side by side.", "While one sign of carrier conducts, the coefficient depends on how the relaxation time changes with energy, and not on its length. The second set of values has scattering in proportion to the density of states, which in doped crystals missed measurements by more, nearly always falling short, and sometimes had the wrong sign.", "The highest power factor is sought among the dopings of 10¹⁷ to 10²¹ per cm³ that give the coefficient the carriers' own sign, and leave the Fermi level within 0.5 eV of the gap.", "Doping only moves the Fermi level in the static crystal's bands, which is crude at 10²¹ per cm³. Phonon drag and polarons are left out, and whether the crystal can be so doped or so heated isn't calculated.", "The remaining notes are on the crystal's structure and ground state.", "The gap in r²SCAN+rVV10 is typically 20 to 30% too narrow, by our tests."], "caution": "The crystal's structure or ground state is in some doubt; see the notes after the results.", "structure": {"cell": {"a": 6.209, "b": 10.594, "c": 10.605}, "sites": [["Ca", "4a", 0, 0, 0.25], ["Al", "8l", 0.0013, 0.2613, 0], ["Se", "8k", 0.25, 0.25, 0.1724], ["Se", "8l", 0.2327, 0.9215, 0]], "relaxed_in": "r²SCAN+rVV10", "starting_structure": "a calculated one from the Materials Project"}, "values": {"net_doping_per_cm3": [1e+18, 1e+19, 1e+20, 1e+21], "seebeck_coefficient_microvolt_per_K": {"300 K": [566, 370, 191, 63], "600 K": [672, 474, 281, 112], "900 K": [725, 527, 330, 146]}, "seebeck_coefficient_with_scattering_by_density_of_states_microvolt_per_K": {"300 K": [474, 280, 111, 37], "600 K": [592, 395, 207, 70], "900 K": [658, 460, 266, 99]}, "seebeck_coefficient_by_axis_microvolt_per_K": {"a": {"300 K": [573, 378, 200, 77], "600 K": [689, 491, 298, 127], "900 K": [742, 544, 347, 160]}, "b": {"300 K": [546, 350, 172, 50], "600 K": [650, 452, 260, 96], "900 K": [705, 507, 311, 132]}, "c": {"300 K": [608, 410, 220, 68], "600 K": [693, 495, 298, 118], "900 K": [737, 539, 342, 152]}}, "conductivity_over_relaxation_time_1e18_per_ohm_m_s": {"300 K": [0.039, 0.39, 3.7, 26], "600 K": [0.031, 0.31, 3.0, 24], "900 K": [0.026, 0.26, 2.5, 22]}, "conductivity_over_relaxation_time_by_axis_1e18_per_ohm_m_s": {"a": {"300 K": [0.025, 0.25, 2.4, 20], "600 K": [0.022, 0.22, 2.1, 19], "900 K": [0.02, 0.2, 1.9, 18]}, "b": {"300 K": [0.065, 0.64, 5.7, 31], "600 K": [0.043, 0.43, 4.1, 28], "900 K": [0.033, 0.32, 3.1, 25]}, "c": {"300 K": [0.027, 0.28, 3.0, 27], "600 K": [0.028, 0.28, 2.7, 25], "900 K": [0.025, 0.25, 2.5, 22]}}, "fermi_level_below_the_valence_band_top_eV": {"300 K": [-0.1, -0.04, 0.03, 0.16], "600 K": [-0.27, -0.15, -0.03, 0.14], "900 K": [-0.47, -0.29, -0.11, 0.11]}, "conductivity_mass_in_electron_masses": {"300 K": [0.72, 0.72, 0.77, 1.1], "600 K": [0.92, 0.92, 0.95, 1.2], "900 K": [1.1, 1.1, 1.1, 1.3]}, "seebeck_mass_in_electron_masses": {"300 K": [1.8, 1.8, 1.9, 2.1], "600 K": [2.0, 2.0, 2.0, 2.1], "900 K": [2.0, 2.0, 2.0, 2.0]}, "highest_power_factor_over_relaxation_time_1e10_W_per_m_K2_s": {"300 K": 15, "600 K": 33, "900 K": 47}, "doping_at_that_power_factor_per_cm3": {"300 K": 2e+20, "600 K": 5e+20, "900 K": 7e+20}, "seebeck_coefficient_at_that_power_factor_microvolt_per_K": {"300 K": 138, "600 K": 158, "900 K": 172}, "gap_of_these_bands_eV": 3.85}, "ground_state": {"method": "r²SCAN+rVV10", "program": "dft", "energy_above_hull_meV_per_atom": 6, "magnetic_order": "none"}, "notes_on_the_results": {"notes": ["The bands are r²SCAN's, corrected by a fit to HSE06's own levels at 61 k-points. Near the edges the fit misses a point that is left out of it by about 29 meV, on average.", "The bands have a gap of 3.85 eV, against a gap of 3.47 eV in r²SCAN with spin–orbit coupling.", "Within 0.3 eV of their top, the valence bands have maxima at the zone-boundary point k = (0, 0, 0.5) (one valley, shared by 2 bands), at a point near k = (0, 0.47, 0) (2 valleys, 0.04 eV lower) and at the zone-boundary point k = (0, 1, 0) (one valley, 0.20 eV lower). Here k is in the reciprocal axes of the conventional cell. Near the conduction band's bottom the fit misses one of HSE06's own levels by 99 meV. Valleys with a barrier of under 15 meV between them count as one.", "The remaining notes are on the crystal's structure and ground state.", "The crystal lies 6 meV per atom above another structure of this formula, one from OQMD in space group Fddd."]}, "run_times": {"this_property": ["r²SCAN single point, 2 runs (14 atoms): 10 s (32 k-points) and 17 s (108 k-points) on 4 vCPUs (AMD EPYC).", "r²SCAN single point with band energies (14 atoms, 32 k-points, bands at 55 k-points): 11 s on 16 vCPUs (AMD EPYC).", "r²SCAN single point with band energies (14 atoms, 32 k-points, bands at 26 k-points): 19 s on 4 vCPUs (AMD EPYC).", "r²SCAN+SOC single point with band energies, 9 runs (14 atoms, 32 k-points): from 10 s (bands at 3 k-points) to 46 s (bands at 66 k-points) on 16 vCPUs (AMD EPYC), summing to 4.6 min.", "Gaussian-process model of a hybrid's correction to the bands, 5 runs: 2 to 3 s each on 4 vCPUs (Intel Xeon), summing to 12 s.", "HSE06+SOC single point with band energies, 5 runs (14 atoms, 16 k-points, light settings): from 66 s (bands at 9 k-points) to 80 s (bands at 12 k-points) on 32 vCPUs (AMD EPYC), summing to 5.9 min.", "BoltzTraP2, band interpolation and Boltzmann transport (14 atoms, 15 bands, 344 irreducible k-points): 5 s on 4 vCPUs (Intel Xeon).", "BoltzTraP2, band interpolation and search for valleys (14 atoms, 15 bands, 344 irreducible k-points): 2 s on 4 vCPUs (Intel Xeon).", "Together these used 4.5 vCPU-hours."]}}